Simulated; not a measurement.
{"formula": "NpTiS3", "space_group": "Pnma", "property": "relaxed structure and formation energy", "method": {"name": "r²SCAN", "program": "dft", "known_error": "On compounds of Pa to Cm in our tests, with or without rVV10, it missed over 50 measured formation enthalpies by 0.07 to 0.08 eV per atom and 147 volumes by 2.2% on average."}, "notes": ["A learned potential took the relaxation's first steps, and DFT finished it. No distortion of lower symmetry was looked for, except any that an order of spins or orbitals brings, so the crystal may be unstable against one.", "The values with spin–orbit coupling rest on a further run, with no atom moved and the spins started along c. All the others leave it out. With Pa to Cm we haven't tested the coupling's effect on the formation energy against measurement, and it can differ much between functionals and between programs.", "The hull is built from a list of measured and predicted phases of these elements, in the same method. Most of those were relaxed by a learned potential and then loosely by DFT, which in a few left the potential's cell as it was.", "In our tests the cohesive energies of 22 transition metals missed by 0.4 eV per atom on average, and a compound carries its elements' errors in proportion.", "In our tests the cohesive energies of Th to Cm missed by up to 1 eV per atom.", "The states at the Fermi level are averaged over about 0.1 eV.", "A label such as S1 counts that element's sites, in the structure's order.", "Our list of phases has no other structure of this formula, so none was compared.", "A partly filled 5f shell has several states in r²SCAN, and a calculation can end in one that is up to 0.1 eV per atom above the lowest, with another gap and another ranking of the magnetic orders.", "The moments on neptunium are the spins alone, without the orbital moment, which opposes the spin and is usually as large or larger. The real moments on neptunium, and their order, may be quite different, or they may vanish.", "Neptunium has no stable isotope, so this crystal is radioactive.", "Without a U, r²SCAN can turn an insulating sulfide or selenide with moments into a metal, as r²SCAN did GaV₄S₈ in our tests, though most such metals had no gap in HSE06 either.", "r²SCAN can give a metal moments that are too large, or that the real one lacks, and can choose the wrong order."], "caution": "Some of these results are doubtful; see the notes after them.", "values": {"formation_energy_eV_per_atom": -1.88, "energy_above_hull_meV_per_atom": 31, "cohesive_energy_eV_per_atom": 5.46, "band_gap_eV": 0.0, "states_at_fermi_level_per_eV_per_atom": 0.27, "unenhanced_sommerfeld_coefficient_mJ_per_K2_per_mol_of_atoms": 0.63, "density_g_per_cm3": 6.55, "volume_Å3_per_atom": 19.31, "magnetic_order": "antiferromagnetic", "kind_of_order_is_decided_in_this_method": true, "net_moment_μB_per_formula_unit": 0.0, "formation_energy_with_spin_orbit_eV_per_atom": -1.839, "band_gap_with_spin_orbit_eV": 0.0, "states_at_fermi_level_with_spin_orbit_per_eV_per_atom": 0.27, "dimensions_of_bonding": 3, "is_polar": false, "nearest_neighbours_Å": {"Ti–S": 2.38, "Np–S": 2.92}, "neighbours": {"Np": "9 S at 2.92 to 3.14 Å", "Ti": "6 S (1 at 2.38, 3 at 2.47 and 2 at 2.52 Å) and 2 Ti at 3.24 Å [TiS₆ octahedron, angles 83 to 98°]", "S1": "1 Ti at 2.47 Å and 4 Np (2 at 2.94 and 2 at 2.96 Å)", "S2": "2 Ti at 2.52 Å (96° apart) and 3 Np (2 at 2.92 and 1 at 3.06 Å)", "S3": "3 Ti (1 at 2.38 and 2 at 2.47 Å) and 2 Np at 2.92 and 3.14 Å"}, "shortest_distances_of_other_pairs_Å": {"Np–Ti": 3.6, "Np–Np": 3.73}, "lowest_mixture_of_other_formulas": [{"formula": "Np2S3", "space_group": "Pnma", "share_of_atoms": 0.5, "formation_energy_eV_per_atom": -2.181, "structure_is_from": "the Materials Project"}, {"formula": "Ti2S3", "space_group": "Cc", "share_of_atoms": 0.5, "formation_energy_eV_per_atom": -1.641, "structure_is_by_analogy": true}], "energy_above_that_mixture_meV_per_atom": 31}, "structure": {"cell": {"a": 7.856, "b": 3.732, "c": 13.176}, "sites": [["Np", "4c", 0.0853, 0.25, 0.1724], ["Ti", "4c", 0.3532, 0.25, 0.9507], ["S", "4c", 0.1971, 0.25, 0.7882], ["S", "4c", 0.3397, 0.25, 0.508], ["S", "4c", 0.474, 0.25, 0.1161]], "relaxed_in": "r²SCAN", "before_relaxation": {"source": "a calculated one from the Alexandria database", "left_out_as_compressed": true, "compared_with": "the relaxed cell, which is over 3% larger"}}, "notes_on_the_results": {"notes": ["Through its 9 S, Np shares faces with 4 Np and 1 Ti, edges with 2 Np and 4 Ti, and corners with 4 Np and 5 Ti. Through its 6 S, Ti shares a face with 1 Np, edges with 4 Np and 4 Ti, and corners with 5 Np.", "The formation energy is relative to α-Np, ω-Ti (lower in r²SCAN than its usual form) and orthorhombic S₈.", "It has no gap, as the valence and conduction bands overlap, by at least 0.24 eV. r²SCAN puts the filled 5f levels of neptunium too high and the empty ones too low, which can close a gap.", "With spin–orbit coupling it has no gap, as the valence and conduction bands overlap by at least 0.20 eV. Without it there is none, as they overlap by at least 0.24 eV. The two overlaps come from different k-points, so a change in them needn't all be the coupling's."]}, "run_times": {"relaxation_and_ground_state": ["The learned potential PET-OMat, first guess at the structure, which DFT may not use (20 atoms): 15 s on 4 vCPUs (AMD EPYC).", "r²SCAN single point (20 atoms, 30 k-points, spin-polarised): 2.0 min on 4 vCPUs (Intel Xeon).", "r²SCAN single point, 60 runs (spin-polarised): from 30 s (20 atoms, 84 k-points, light settings) to 19 min (40 atoms, 48 k-points, light settings) on 16 vCPUs (Intel Xeon), summing to 2.7 h.", "r²SCAN single point (40 atoms, 120 k-points, spin-polarised): 23 min on 32 vCPUs (Intel Xeon).", "r²SCAN relaxation, 5 runs (spin-polarised): from 4.8 min (20 atoms, 120 k-points, 6 steps) to 20 min (20 atoms, 240 k-points, 8 steps) on 16 vCPUs (Intel Xeon), summing to 62 min.", "r²SCAN relaxation, 2 runs (spin-polarised): 27 min (20 atoms, 240 k-points, 7 steps) and 32 min (40 atoms, 75 k-points, 8 steps) on 32 vCPUs.", "r²SCAN relaxation, with its SCF unconverged (40 atoms, 75 k-points, spin-polarised): 6.3 min on 16 vCPUs (Intel Xeon).", "r²SCAN single point, with its SCF unconverged (40 atoms, 120 k-points, spin-polarised): 6.7 min on 16 vCPUs (Intel Xeon).", "r²SCAN single point with band energies, 3 runs (20 atoms, 240 k-points, spin-polarised): from 3.3 min (bands at 52 k-points) to 5.1 min (bands at 182 k-points) on 16 vCPUs (Intel Xeon), summing to 12 min.", "r²SCAN single point with density of states (20 atoms, 64 k-points, 512-point k-mesh for the density of states, spin-polarised): 3.1 min on 16 vCPUs (Intel Xeon).", "r²SCAN+SOC single point with density of states (20 atoms, 64 k-points, 512-point k-mesh for the density of states): 17 min on 16 vCPUs (Intel Xeon).", "r²SCAN+SOC single point with band energies (20 atoms, 64 k-points, bands at 20 k-points): 11 min on 16 vCPUs (Intel Xeon).", "Together these used 120 vCPU-hours."]}}